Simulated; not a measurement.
{"series": "Monolayers of SnS's type, with X and Se above, Sn and Se below", "what_changes": "the element X", "about": "These values are gathered from the members' own records, and the series may have further members that aren't given here. A pair of members is compared in the methods that have both. The methods disagree on it if two put it in opposite orders, each by more than any stated margin, and it's otherwise too close to tell if one is within that margin. Signs are counted likewise. A percentage is null where the mean size is within the margin. Agreement between methods doesn't show that they're right.", "quantities": [{"quantity": "the size of the polarisation along x, in pC/m", "methods_and_checks": ["Plane-wave PAW DFT in VASP, for free-standing layers with static nuclei, each in its method's own structure. Any values in HSE06 or the RPA are instead single points on the r²SCAN+rVV10 structures. Each layer's type of structure is assumed, and it may never have been made in that form. The layer has two puckered planes, in a rectangular cell of 4 atoms. Its polar shift is the metals' along x (armchair), against the chalcogens that they face across the layer. The barrier is the top of the path over the polar form, with that form's lattice held. A free lattice could instead turn its polar axis by way of the form with the shift along the diagonal, which lies far lower. Polarisations, energies and gaps weren't checked against measurements. r²SCAN+rVV10's polar displacements are 21% off those measured in bulk crystals."], "members": [{"member": "SnGeSe₂ (Ge and Se above, Sn and Se below)", "note": "In LDA its energies are single points with 20×20 k-points, which is finer than in most cases.", "r²SCAN+rVV10": 410.0, "r²SCAN": 441.0, "PBEsol": 252.0, "LDA": 251.0, "HSE06": 406.0}, {"member": "SnSe", "r²SCAN+rVV10": 306.0, "r²SCAN": 348.0, "HSE06": 303.0, "PBEsol": 0.0, "LDA": 0.0}, {"member": "SnSiSe₂ (Si and Se above, Sn and Se below)", "note": "In r²SCAN+rVV10, r²SCAN, PBEsol and LDA another form lies lower. In LDA its energies are single points with 20×20 k-points, which is finer than in most cases. Its own record lists a doubt.", "r²SCAN+rVV10": 495.0, "r²SCAN": 509.0, "PBEsol": 328.0, "LDA": 323.0, "HSE06": 492.0}], "agreement": {"margin": 2.0, "all methods": {"on_each_member's_sign": {"agree": 2, "disagree": 0, "too_close_to_tell": 1}, "on_each_pair's_order": {"agree": 3, "disagree": 0}}, "r²SCAN against r²SCAN+rVV10": {"on_each_member's_sign": {"agree": 3, "disagree": 0}, "on_each_pair's_order": {"agree": 3, "disagree": 0}, "mean_difference": 29.0, "mean_absolute_difference_as_percent_of_the_mean_size": 7.2, "mean_absolute_difference_in_changes_between_members_as_percent_of_their_mean_size": 14.8}, "PBEsol against r²SCAN+rVV10": {"on_each_member's_sign": {"agree": 2, "disagree": 0, "too_close_to_tell": 1}, "on_each_pair's_order": {"agree": 3, "disagree": 0}, "mean_difference": -210.0, "mean_absolute_difference_as_percent_of_the_mean_size": 52.1, "mean_absolute_difference_in_changes_between_members_as_percent_of_their_mean_size": 78.3}, "LDA against r²SCAN+rVV10": {"on_each_member's_sign": {"agree": 2, "disagree": 0, "too_close_to_tell": 1}, "on_each_pair's_order": {"agree": 3, "disagree": 0}, "mean_difference": -212.0, "mean_absolute_difference_as_percent_of_the_mean_size": 52.6, "mean_absolute_difference_in_changes_between_members_as_percent_of_their_mean_size": 77.8}, "HSE06 against r²SCAN+rVV10": {"on_each_member's_sign": {"agree": 3, "disagree": 0}, "on_each_pair's_order": {"agree": 3, "disagree": 0}, "mean_difference": -3.33, "mean_absolute_difference_as_percent_of_the_mean_size": 0.8, "mean_absolute_difference_in_changes_between_members_as_percent_of_their_mean_size": 0.5}}}, {"quantity": "the barrier to uniform reversal with the lattice held, in meV per cell", "methods_and_checks": ["Plane-wave PAW DFT in VASP, for free-standing layers with static nuclei, each in its method's own structure. Any values in HSE06 or the RPA are instead single points on the r²SCAN+rVV10 structures. Each layer's type of structure is assumed, and it may never have been made in that form. The layer has two puckered planes, in a rectangular cell of 4 atoms. Its polar shift is the metals' along x (armchair), against the chalcogens that they face across the layer. The barrier is the top of the path over the polar form, with that form's lattice held. A free lattice could instead turn its polar axis by way of the form with the shift along the diagonal, which lies far lower. Polarisations, energies and gaps weren't checked against measurements. r²SCAN+rVV10's polar displacements are 21% off those measured in bulk crystals."], "members": [{"member": "SnGeSe₂ (Ge and Se above, Sn and Se below)", "note": "In LDA its energies are single points with 20×20 k-points, which is finer than in most cases.", "r²SCAN+rVV10": 288.33, "r²SCAN": 404.32, "PBEsol": 33.97, "LDA": 29.14, "HSE06": 275.4}, {"member": "SnSe", "r²SCAN+rVV10": 66.63, "r²SCAN": 114.68, "HSE06": 58.39, "RPA@PBEsol": 64.61}, {"member": "SnSiSe₂ (Si and Se above, Sn and Se below)", "note": "In r²SCAN+rVV10, r²SCAN, PBEsol and LDA another form lies lower. In LDA its energies are single points with 20×20 k-points, which is finer than in most cases. Its own record lists a doubt.", "r²SCAN+rVV10": 620.1, "r²SCAN": 725.51, "PBEsol": 104.17, "LDA": 87.44, "HSE06": 633.97}], "agreement": {"margin": 0.5, "all methods": {"on_each_member's_sign": {"agree": 3, "disagree": 0}, "on_each_pair's_order": {"agree": 3, "disagree": 0}}, "r²SCAN against r²SCAN+rVV10": {"on_each_member's_sign": {"agree": 3, "disagree": 0}, "on_each_pair's_order": {"agree": 3, "disagree": 0}, "mean_difference": 89.8, "mean_absolute_difference_as_percent_of_the_mean_size": 27.6, "mean_absolute_difference_in_changes_between_members_as_percent_of_their_mean_size": 12.3}, "HSE06 against r²SCAN+rVV10": {"on_each_member's_sign": {"agree": 3, "disagree": 0}, "on_each_pair's_order": {"agree": 3, "disagree": 0}, "mean_difference": -2.43, "mean_absolute_difference_as_percent_of_the_mean_size": 3.6, "mean_absolute_difference_in_changes_between_members_as_percent_of_their_mean_size": 4.8}, "PBEsol against r²SCAN+rVV10": {"on_each_member's_sign": {"agree": 2, "disagree": 0}, "on_each_pair's_order": {"agree": 1, "disagree": 0}, "mean_difference": -385.0, "mean_absolute_difference_as_percent_of_the_mean_size": 84.8, "mean_absolute_difference_in_changes_between_members_as_percent_of_their_mean_size": 78.8}, "LDA against r²SCAN+rVV10": {"on_each_member's_sign": {"agree": 2, "disagree": 0}, "on_each_pair's_order": {"agree": 1, "disagree": 0}, "mean_difference": -396.0, "mean_absolute_difference_as_percent_of_the_mean_size": 87.2, "mean_absolute_difference_in_changes_between_members_as_percent_of_their_mean_size": 82.4}}}, {"quantity": "the energy with no polar shift over the polar form's, on that form's lattice, in meV per cell", "methods_and_checks": ["Plane-wave PAW DFT in VASP, for free-standing layers with static nuclei, each in its method's own structure. Any values in HSE06 or the RPA are instead single points on the r²SCAN+rVV10 structures. Each layer's type of structure is assumed, and it may never have been made in that form. The layer has two puckered planes, in a rectangular cell of 4 atoms. Its polar shift is the metals' along x (armchair), against the chalcogens that they face across the layer. The barrier is the top of the path over the polar form, with that form's lattice held. A free lattice could instead turn its polar axis by way of the form with the shift along the diagonal, which lies far lower. Polarisations, energies and gaps weren't checked against measurements. r²SCAN+rVV10's polar displacements are 21% off those measured in bulk crystals."], "members": [{"member": "SnGeSe₂ (Ge and Se above, Sn and Se below)", "note": "In LDA its energies are single points with 20×20 k-points, which is finer than in most cases.", "r²SCAN+rVV10": 332.49, "r²SCAN": 483.58, "PBEsol": 53.96, "LDA": 46.13, "HSE06": 312.97}, {"member": "SnSe", "r²SCAN+rVV10": 77.41, "r²SCAN": 152.32, "PBEsol": 0.0, "LDA": 0.0, "HSE06": 68.54}, {"member": "SnSiSe₂ (Si and Se above, Sn and Se below)", "note": "In r²SCAN+rVV10, r²SCAN, PBEsol and LDA another form lies lower. In LDA its energies are single points with 20×20 k-points, which is finer than in most cases. Its own record lists a doubt.", "r²SCAN+rVV10": 711.9, "r²SCAN": 871.91, "PBEsol": 147.55, "LDA": 124.12, "HSE06": 735.69}], "agreement": {"margin": 0.5, "all methods": {"on_each_member's_sign": {"agree": 2, "disagree": 0, "too_close_to_tell": 1}, "on_each_pair's_order": {"agree": 3, "disagree": 0}}, "r²SCAN against r²SCAN+rVV10": {"on_each_member's_sign": {"agree": 3, "disagree": 0}, "on_each_pair's_order": {"agree": 3, "disagree": 0}, "mean_difference": 129.0, "mean_absolute_difference_as_percent_of_the_mean_size": 34.4, "mean_absolute_difference_in_changes_between_members_as_percent_of_their_mean_size": 13.4}, "PBEsol against r²SCAN+rVV10": {"on_each_member's_sign": {"agree": 2, "disagree": 0, "too_close_to_tell": 1}, "on_each_pair's_order": {"agree": 3, "disagree": 0}, "mean_difference": -307.0, "mean_absolute_difference_as_percent_of_the_mean_size": 82.0, "mean_absolute_difference_in_changes_between_members_as_percent_of_their_mean_size": 76.7}, "LDA against r²SCAN+rVV10": {"on_each_member's_sign": {"agree": 2, "disagree": 0, "too_close_to_tell": 1}, "on_each_pair's_order": {"agree": 3, "disagree": 0}, "mean_difference": -317.0, "mean_absolute_difference_as_percent_of_the_mean_size": 84.8, "mean_absolute_difference_in_changes_between_members_as_percent_of_their_mean_size": 80.4}, "HSE06 against r²SCAN+rVV10": {"on_each_member's_sign": {"agree": 3, "disagree": 0}, "on_each_pair's_order": {"agree": 3, "disagree": 0}, "mean_difference": -1.53, "mean_absolute_difference_as_percent_of_the_mean_size": 4.7, "mean_absolute_difference_in_changes_between_members_as_percent_of_their_mean_size": 6.8}}}, {"quantity": "the polar shift along x, in Å", "methods_and_checks": ["Plane-wave PAW DFT in VASP, for free-standing layers with static nuclei, each in its method's own structure. Any values in HSE06 or the RPA are instead single points on the r²SCAN+rVV10 structures. Each layer's type of structure is assumed, and it may never have been made in that form. The layer has two puckered planes, in a rectangular cell of 4 atoms. Its polar shift is the metals' along x (armchair), against the chalcogens that they face across the layer. The barrier is the top of the path over the polar form, with that form's lattice held. A free lattice could instead turn its polar axis by way of the form with the shift along the diagonal, which lies far lower. Polarisations, energies and gaps weren't checked against measurements. r²SCAN+rVV10's polar displacements are 21% off those measured in bulk crystals."], "members": [{"member": "SnGeSe₂ (Ge and Se above, Sn and Se below)", "note": "In LDA its energies are single points with 20×20 k-points, which is finer than in most cases.", "r²SCAN+rVV10": 0.499, "r²SCAN": 0.578, "PBEsol": 0.259, "LDA": 0.245}, {"member": "SnSe", "r²SCAN+rVV10": 0.364, "r²SCAN": 0.443, "PBEsol": 0.007, "LDA": 0.003}, {"member": "SnSiSe₂ (Si and Se above, Sn and Se below)", "note": "In r²SCAN+rVV10, r²SCAN, PBEsol and LDA another form lies lower. In LDA its energies are single points with 20×20 k-points, which is finer than in most cases. Its own record lists a doubt.", "r²SCAN+rVV10": 0.638, "r²SCAN": 0.702, "PBEsol": 0.34, "LDA": 0.32}], "agreement": {"margin": 0.01, "all methods": {"on_each_member's_sign": {"agree": 2, "disagree": 0, "too_close_to_tell": 1}, "on_each_pair's_order": {"agree": 3, "disagree": 0}}, "r²SCAN against r²SCAN+rVV10": {"on_each_member's_sign": {"agree": 3, "disagree": 0}, "on_each_pair's_order": {"agree": 3, "disagree": 0}, "mean_difference": 0.074, "mean_absolute_difference_as_percent_of_the_mean_size": 14.8, "mean_absolute_difference_in_changes_between_members_as_percent_of_their_mean_size": 5.5}, "PBEsol against r²SCAN+rVV10": {"on_each_member's_sign": {"agree": 2, "disagree": 0, "too_close_to_tell": 1}, "on_each_pair's_order": {"agree": 3, "disagree": 0}, "mean_difference": -0.298, "mean_absolute_difference_as_percent_of_the_mean_size": 59.6, "mean_absolute_difference_in_changes_between_members_as_percent_of_their_mean_size": 42.7}, "LDA against r²SCAN+rVV10": {"on_each_member's_sign": {"agree": 2, "disagree": 0, "too_close_to_tell": 1}, "on_each_pair's_order": {"agree": 3, "disagree": 0}, "mean_difference": -0.311, "mean_absolute_difference_as_percent_of_the_mean_size": 62.2, "mean_absolute_difference_in_changes_between_members_as_percent_of_their_mean_size": 39.1}}}, {"quantity": "the gap, in eV", "methods_and_checks": ["Plane-wave PAW DFT in VASP, for free-standing layers with static nuclei, each in its method's own structure. Any values in HSE06 or the RPA are instead single points on the r²SCAN+rVV10 structures. Each layer's type of structure is assumed, and it may never have been made in that form. The layer has two puckered planes, in a rectangular cell of 4 atoms. Its polar shift is the metals' along x (armchair), against the chalcogens that they face across the layer. The barrier is the top of the path over the polar form, with that form's lattice held. A free lattice could instead turn its polar axis by way of the form with the shift along the diagonal, which lies far lower. Polarisations, energies and gaps weren't checked against measurements. r²SCAN+rVV10's polar displacements are 21% off those measured in bulk crystals."], "members": [{"member": "SnGeSe₂ (Ge and Se above, Sn and Se below)", "note": "In LDA its energies are single points with 20×20 k-points, which is finer than in most cases.", "r²SCAN+rVV10": 1.341, "r²SCAN": 1.454, "PBEsol": 0.813, "PBEsol with spin–orbit coupling": 0.773, "LDA": 0.766, "HSE06": 1.586}, {"member": "SnSe", "r²SCAN+rVV10": 1.376, "r²SCAN": 1.476, "PBEsol": 0.643, "PBEsol with spin–orbit coupling": 0.599, "LDA": 0.598, "HSE06": 1.61}, {"member": "SnSiSe₂ (Si and Se above, Sn and Se below)", "note": "In r²SCAN+rVV10, r²SCAN, PBEsol and LDA another form lies lower. In LDA its energies are single points with 20×20 k-points, which is finer than in most cases. Its own record lists a doubt.", "r²SCAN+rVV10": 1.058, "r²SCAN": 1.193, "PBEsol": 0.524, "PBEsol with spin–orbit coupling": 0.472, "LDA": 0.503, "HSE06": 1.351}], "agreement": {"margin": 0.02, "all methods": {"on_each_member's_sign": {"agree": 3, "disagree": 0}, "on_each_pair's_order": {"agree": 2, "disagree": 1}}, "r²SCAN against r²SCAN+rVV10": {"on_each_member's_sign": {"agree": 3, "disagree": 0}, "on_each_pair's_order": {"agree": 3, "disagree": 0}, "mean_difference": 0.116, "mean_absolute_difference_as_percent_of_the_mean_size": 9.2, "mean_absolute_difference_in_changes_between_members_as_percent_of_their_mean_size": 11.0}, "PBEsol against r²SCAN+rVV10": {"on_each_member's_sign": {"agree": 3, "disagree": 0}, "on_each_pair's_order": {"agree": 2, "disagree": 1}, "mean_difference": -0.598, "mean_absolute_difference_as_percent_of_the_mean_size": 47.5, "mean_absolute_difference_in_changes_between_members_as_percent_of_their_mean_size": 64.5}, "PBEsol with spin–orbit coupling against r²SCAN+rVV10": {"on_each_member's_sign": {"agree": 3, "disagree": 0}, "on_each_pair's_order": {"agree": 2, "disagree": 1}, "mean_difference": -0.644, "mean_absolute_difference_as_percent_of_the_mean_size": 51.2, "mean_absolute_difference_in_changes_between_members_as_percent_of_their_mean_size": 65.7}, "LDA against r²SCAN+rVV10": {"on_each_member's_sign": {"agree": 3, "disagree": 0}, "on_each_pair's_order": {"agree": 2, "disagree": 1}, "mean_difference": -0.636, "mean_absolute_difference_as_percent_of_the_mean_size": 50.5, "mean_absolute_difference_in_changes_between_members_as_percent_of_their_mean_size": 70.1}, "HSE06 against r²SCAN+rVV10": {"on_each_member's_sign": {"agree": 3, "disagree": 0}, "on_each_pair's_order": {"agree": 3, "disagree": 0}, "mean_difference": 0.257, "mean_absolute_difference_as_percent_of_the_mean_size": 20.5, "mean_absolute_difference_in_changes_between_members_as_percent_of_their_mean_size": 18.6}}}]}